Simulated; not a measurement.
{"formula": "BaSnTeO6", "space_group": "P312", "property": "refractive index and optical absorption", "method": {"name": "r²SCAN by independent particles, moved to HSE06's gap, without excitons, local fields, phonons or spin–orbit coupling", "program": "dft", "known_error": "In our tests on 54 crystals with direct gaps over 1.2 eV, it missed the refractive index measured below the gap by 3% on average, while Abbe numbers were about a quarter too high, and absorption near the edge was often only half the measured."}, "notes": ["If p, d or f levels of Te form a band edge, spin–orbit coupling mixes them, which can brighten a weak or forbidden transition, though not one that parity forbids.", "The remaining notes are on the crystal's structure and ground state.", "The gap in r²SCAN is typically 20 to 30% too narrow, by our tests."], "structure": {"cell": {"a": 5.352, "c": 5.778}, "sites": [["Ba", "1a", 0, 0, 0], ["Sn", "1d", "1/3", "2/3", 0.5], ["Te", "1f", "2/3", "1/3", 0.5], ["O", "6l", 0.3922, 0.0184, 0.6927]], "relaxed_in": "r²SCAN", "starting_structure": "a calculated one, made by putting other elements into a structure from the Materials Project or the Crystallography Open Database and relaxing it with the learned potential PET-OMat"}, "values": {"refractive_index_at_long_wavelengths": 1.78, "electronic_permittivity": 3.18, "refractive_index_at_589_nm": 1.81, "refractive_index_at_589_nm_by_polarisation": {"across c": 1.82, "along c": 1.79}, "birefringence_at_long_wavelengths": 0.027, "birefringence_at_589_nm": 0.029, "abbe_number": 44, "onset_of_direct_absorption_at_1_per_μm_eV": 5.24, "onset_above_band_gap_eV": 0.66, "onset_of_direct_absorption_at_10_per_μm_eV": 5.59, "direct_absorption_at_589_nm_per_μm": 0, "efficiency_of_an_ideal_solar_cell_0.5_μm_thick_by_direct_absorption_percent": 0.0}, "ground_state": {"method": "r²SCAN", "program": "dft", "energy_above_hull_meV_per_atom": 0, "magnetic_order": "none"}, "notes_on_the_results": {"notes": ["Every transition is moved up by 1.06 eV, which makes the least direct gap 4.65 eV, as in HSE06. The band gap in HSE06 is 4.58 eV, and without phonons nothing is absorbed between the two.", "The transition across r²SCAN's least direct gap, at Γ, is weak: its Kane energy 2|p|²/m is 0.02 eV, as a mean over polarisations (0.04 across c and 0.00 along c). That is summed over the 2 transitions within about 0.03 eV of the lowest. The first transition at that point whose mean Kane energy is 1 eV or more lies 0.69 eV higher.", "Direct absorption that is under 1 per μm, but can still matter in a thick piece, begins at the least direct gap of 4.65 eV.", "The polarisations' onsets lie close together: their spread, from where one reaches 1 per μm to where all do, is 0.05 eV.", "Up to 12 eV, the mean ε₂, smoothed, has peaks of 2.1 at 6.7 eV, 2.8 at 8.6 eV and 6.0 at 10.5 eV.", "The onsets share the error of HSE06's gap. In our tests on crystals other than halides to which it gave 4 to 6 eV, HSE06 missed 14 measured band gaps by 0.4 eV on average, nearly always too narrow, and 28 edges of absorption by as much, either way."]}, "run_times": {"this_property": ["HSE06 single point with band energies (9 atoms, 4×4×4 k-mesh, bands at 2 k-points): 16 s on 16 vCPUs (AMD EPYC).", "r²SCAN single point with independent-particle optics, 2 runs (9 atoms, 150 k-points): 8 s (1 k-point for the optics, 23 empty bands) and 11 min (36 empty bands) on 4 vCPUs (AMD EPYC).", "Together these used 47 vCPU-minutes."]}}